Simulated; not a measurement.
{"formula": "Na3Rh(NO2)6", "space_group": "R-3m", "property": "relaxed structure and formation energy", "method": {"name": "r²SCAN", "program": "dft", "known_error": "On oxides and halides in our tests, it missed measured formation enthalpies by 0.07 eV per atom and volumes by 1% on average. Its competing phases and elements may have used one too. Put on one zero, their energies agreed within 0.13 meV per atom in nine of ten, but about one magnetic run in fifty ended in another state."}, "notes": ["A learned potential took the relaxation's first steps, and DFT finished it. No distortion of lower symmetry was looked for, except any that an order of spins or orbitals brings, so the crystal may be unstable against one.", "The hull is built from a list of measured and predicted phases of these elements, in the same method. Most of those were relaxed by a learned potential and then loosely by DFT, which in a few left the potential's cell as it was.", "In our tests the cohesive energies of 22 transition metals missed by 0.4 eV per atom on average, and a compound carries its elements' errors in proportion.", "A label such as Na1 counts that element's sites, in the structure's order.", "The formation energy is relative to bcc Na, fcc Rh, N₂ molecules and O₂ molecules.", "Our list of phases has no other structure of this formula, so none was compared.", "In our tests on compounds of Rh, Ir, Pd, Pt or Au with oxygen or a halogen, the gap in r²SCAN was typically 30 to 50% narrower than HSE06's, which may itself be too wide."], "structure": {"cell": {"a": 7.945, "c": 14.718}, "sites": [["Na", "3a", 0, 0, 0], ["Na", "6c", 0, 0, 0.2328], ["Rh", "3b", 0, 0, 0.5], ["N", "18h", 0.1259, 0.8741, 0.5773], ["O", "18h", 0.1244, 0.8756, 0.6607], ["O", "18h", 0.1283, 0.8717, 0.1291]], "relaxed_in": "r²SCAN", "before_relaxation": {"source": "a measured one from the Crystallography Open Database", "space_group": "R-3m", "cell": {"a": 7.96, "c": 14.819}, "sites": [["Na", "3a", 0, 0, 0], ["Na", "6c", 0, 0, 0.2343], ["Rh", "3b", 0, 0, 0.5], ["N", "18h", 0.125, 0.875, 0.5757], ["O", "18h", 0.1242, 0.8758, 0.6588], ["O", "18h", 0.1285, 0.8715, 0.1303]]}}, "values": {"formation_energy_eV_per_atom": -0.762, "energy_above_hull_meV_per_atom": 65, "cohesive_energy_eV_per_atom": 4.01, "band_gap_eV": 3.01, "gap_is_direct": true, "least_direct_gap_eV": 3.01, "density_g_per_cm3": 2.77, "volume_Å3_per_atom": 12.19, "magnetic_order": "none", "dimensions_of_bonding": 3, "is_polar": false, "nearest_neighbours_Å": {"N–O": 1.23, "Rh–N": 2.07, "Na–O": 2.32}, "neighbours": {"Na1": "12 O (6 at 2.59 and 6 at 2.88 Å)", "Na2": "6 O (3 at 2.32 and 3 at 2.33 Å) [NaO₆ octahedron, angles 79 to 99°]", "Rh": "6 N at 2.07 Å [RhN₆ octahedron]", "N": "2 O at 1.23 and 1.24 Å (119° apart) and 1 Rh at 2.07 Å", "O1": "1 N at 1.23 Å and 2 Na at 2.32 and 2.88 Å", "O2": "1 N at 1.24 Å and 2 Na at 2.33 and 2.59 Å"}, "shortest_distances_of_other_pairs_Å": {"Na–N": 3.14, "Na–Na": 3.43, "Na–Rh": 3.93}, "lowest_mixture_of_other_formulas": [{"formula": "NaNO3", "space_group": "R-3c", "share_of_atoms": 0.682, "formation_energy_eV_per_atom": -1.001, "structure_is_from": "the Materials Project"}, {"formula": "RhO2", "space_group": "P4_2/mnm", "share_of_atoms": 0.136, "formation_energy_eV_per_atom": -0.956, "structure_is_from": "the Materials Project"}, {"formula": "N2", "space_group": "Pa-3", "share_of_atoms": 0.114, "formation_energy_eV_per_atom": -0.016, "structure_is_from": "the Materials Project"}, {"formula": "N2O4", "space_group": "Im-3", "share_of_atoms": 0.068, "formation_energy_eV_per_atom": -0.176, "structure_is_from": "the Materials Project"}], "energy_above_that_mixture_meV_per_atom": 65}, "measured": ["Measured at an unlisted temperature: a = 7.960 Å and c = 14.819 Å (Zhurnal Neorganicheskoi Khimii 37, 615, 1992; COD 1534755). The relaxed volume is 1.1% smaller. In the measured cell, the relaxed fractional coordinates put every atom within 0.03 Å of its measured place.", "Measured: volume 12.32 Å³/atom (diffraction)."], "notes_on_the_results": {"notes": ["Through its 12 O, Na1 shares faces with 2 Na, and corners with 6 Na. Through its 6 O, Na2 shares a face with 1 Na, and corners with 3 Na (Na–O–Na 136°). That count leaves out Rh and N.", "The relaxed crystal is itself among the listed phases, one from the Materials Project, and the Materials Project or the COD lists a sample in its space group.", "No moments survive from a start with parallel spins.", "The band gap is direct, at the zone-boundary point k = (0, 0, 1.5). The conduction bands are as low at a point near k = (0.23, 0.04, 1.27), to within 0.01 eV. Here k is in the reciprocal axes of the conventional cell."]}, "run_times": {"relaxation_and_ground_state": ["r²SCAN single point, 2 runs (22 atoms): 14 s (50 k-points, spin-polarised) and 14 s (175 k-points) on 4 vCPUs (AMD EPYC).", "r²SCAN relaxation (22 atoms, 50 k-points, 6 steps): 8 s on 16 vCPUs (AMD EPYC).", "r²SCAN single point with band energies, 3 runs (22 atoms, 50 k-points): from 6 s (bands at 50 k-points) to 8 s (bands at 34 k-points) on 16 vCPUs (AMD EPYC), summing to 21 s.", "r²SCAN single point with band energies (22 atoms, 50 k-points, bands at 4 k-points): 9 s on 4 vCPUs (AMD EPYC).", "Together these used 10 vCPU-minutes."]}}